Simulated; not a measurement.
{"formula": "Mg2Rh5BeB2", "space_group": "P4/mbm", "property": "Seebeck coefficient against doping and temperature", "of": {"carriers": "holes"}, "method": {"name": "Boltzmann equation at a constant relaxation time, on HSE06's bands with spin–orbit coupling, as our own script fitted them to its levels and r²SCAN's", "program": "The DFT code and BoltzTraP2 26.3.1", "known_error": "In our tests on five undoped semimetals at 300 K, it had the wrong sign in two, and missed the measured coefficients by 8 to 79 μV/K, while it gave another, Fe₂VAl, a false gap of about 1 eV. In later tests with the DFT code on ScAs and WSi₂, whose bands overlap by over 1 eV, it had the right signs, and missed their small coefficients by up to 7 μV/K. Our only test on a doped crystal whose bands overlap by over 0.1 eV in r²SCAN was Cu₃SbSe₄, which is really a semiconductor, and there it missed measured coefficients by up to 370 μV/K."}, "notes": ["Each mass is that of one parabolic band with as many holes and the same conductivity or Seebeck coefficient. Those are of the holes alone, and count the undoped crystal's own among them.", "The values without an axis are for grains of all orientations side by side.", "While one sign of carrier conducts, the coefficient depends on how the relaxation time changes with energy, and not on its length. The second set of values has scattering in proportion to the density of states, which in doped crystals missed measurements by more, nearly always falling short, and sometimes had the wrong sign. Among undoped semimetals it had the measured sign in CoSi, NbP, NbAs, TaAs and ScAs, but on r²SCAN's bands not in Fe₂VAl.", "Doping only moves the Fermi level in the static crystal's bands, which is crude at 10²¹ per cm³. Phonon drag and polarons are left out, and whether the crystal can be so doped or so heated isn't calculated."], "caution": "Some of these results are doubtful; see the notes after them.", "structure": {"cell": {"a": 9.141, "c": 2.867}, "sites": [["Mg", "4g", 0.1752, 0.6752, 0], ["Rh", "2c", 0, 0.5, 0.5], ["Rh", "8j", 0.0702, 0.2073, 0.5], ["Be", "2a", 0, 0, 0], ["B", "4g", 0.37, 0.87, 0]], "relaxed_in": "r²SCAN", "starting_structure": "a calculated one from the Materials Cloud three-dimensional crystals database, as copied in the data set Massive Atomic Diversity"}, "values": {"seebeck_coefficient_microvolt_per_K": null}, "ground_state": {"method": "r²SCAN", "program": "dft", "energy_above_hull_meV_per_atom": 0, "magnetic_order": "none"}, "notes_on_the_results": {"notes": ["The fit to HSE06's levels misses by more than our check allows. So the figures are only a guide, and aren't counted as this crystal's values.", "The bands are r²SCAN's, corrected by a fit to HSE06's own levels at 63 k-points. Near the edges the fit misses a point that is left out of it by about 57 meV, on average.", "The bands have an overlap of 2.31 eV, against an overlap of 1.59 eV in r²SCAN with spin–orbit coupling. A narrow gap or an overlap can change much with the method, and these results with it.", "Within 0.3 eV of their top, the valence bands have maxima at a point near k = (0.5, 0.5, 0.48) (2 valleys), at a point near k = (0.5, 0.5, 0.4) (2 valleys, 0.07 eV lower), at a point near k = (0.5, 0.04, 0.47) (4 valleys, 0.10 eV lower), at a point near k = (0.29, 0.27, 0.48) (8 valleys, 0.10 eV lower) and further off at other points. Here k is in the reciprocal axes of the conventional cell. Near the valence band's top the fit misses one of HSE06's own levels by 60 meV, so a valley there may be only the fit's, and the holes' masses and coefficients may be well off. Near the conduction band's bottom the fit misses one of HSE06's own levels by 93 meV. Valleys with a barrier of under 15 meV between them count as one.", "BoltzTraP2 interpolated the bands from 653 k-points that symmetry leaves distinct, and misses further points in and around the overlap by about 11 meV.", "If the real crystal has a gap, even HSE06 may leave it too narrow or closed, since the structure was relaxed without one, which can move the bonds that set it.", "The undoped crystal's own electrons and holes change the coefficient by 10 μV/K or more up to 10²⁰ per cm³ at 300 K, up to 10²¹ at 600 K and up to 10²¹ at 900 K, and the second set's often at heavier doping and lower temperature too. Those values hang on the overlap, and on giving electrons and holes the same relaxation time.", "The undoped values hang on the overlap, and the coefficient above all on the assumption that electrons and holes have the same relaxation time.", "The highest power factor is sought among the dopings of 10¹⁷ to 10²¹ per cm³ that give the coefficient the carriers' own sign, and leave the Fermi level within 0.5 eV of the overlap. At 300, 600 and 900 K it is still rising at one of those limits. At 300, 600 and 900 K its coefficient is under 100 μV/K in size, so the carriers' own conduction of heat would leave a poor thermoelectric."]}, "run_times": {"this_property": ["r²SCAN+SOC single point with band energies, 16 runs (20 atoms, 224 k-points): from 29 s (bands at 30 k-points) to 98 s (bands at 65 k-points) on 16 vCPUs, summing to 15 min.", "Gaussian-process model of a hybrid's correction to the bands, 5 runs: 1 to 2 s each on 4 vCPUs (AMD EPYC), summing to 9 s.", "HSE06+SOC single point with band energies, 9 runs (20 atoms, 20 k-points, bands at 6 k-points, light settings): 43 s to 1.7 min each on 32 vCPUs, summing to 9.4 min.", "BoltzTraP2, band interpolation and Boltzmann transport (20 atoms, 32 bands, 653 irreducible k-points): 17 s on 4 vCPUs (AMD EPYC).", "BoltzTraP2, band interpolation and search for valleys (20 atoms, 32 bands, 653 irreducible k-points): 10 s on 4 vCPUs (AMD EPYC).", "Together these used 9.1 vCPU-hours."]}}